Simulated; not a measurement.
{"series": "XPS lines: interstitial O in a stack of orthorhombic HfO₂(100) on amorphous SiO₂, by its depth at interface 1, orthorhombic HfO₂(100) under amorphous SiO₂", "what_changes": "its depth. The atom with the hole differs too, as each member says", "about": "These values are gathered from the members' own records, and the series may have further members that aren't given here. A pair of members is compared in the methods that have both. The methods disagree on it if two put it in opposite orders, each by more than any stated margin, and it's otherwise too close to tell if one is within that margin. Signs are counted likewise. A percentage is null where the mean size is within the margin. Agreement between methods doesn't show that they're right.", "quantities": [{"quantity": "the change that the defect makes in an atom's O 1s binding energy, in eV, with the defect in charge −2", "methods_and_checks": ["XPS binding energies by ΔSCF in VASP 6.6.1, with plane waves to 420 eV and PAW potentials, in the screened hybrid HSE06, the meta-GGA r²SCAN and the GGA PBEsol, each self-consistent. A binding energy is the total energy with one core electron taken from one atom, less the ground state's, with the atoms held. The valence electrons relax about the hole. The hole is spherical and has no spin, and the other core electrons are frozen, so there are no multiplets, spin–orbit splittings, satellites or widths. The structures were relaxed beforehand in our DFT code's HSE06. The runs have the one k-point (¼, ¼, ¼). The electron leaves the cell, and the hole's periodic images are removed by this study's own solution of Komsa and Pasquarello's model, with the layers' calculated optical permittivities. That leaves a lone hole at its nearest interface, with the thick layer on each side going on for ever, and with any layer of under 8.5 Å between them as it is. No layer has free carriers. The defect has the lowest form that a search found near its site, from starts that were built by rule or proposed by learned potentials. It's named as it was built, and its bonds show what it became. Only a few of the added and near atoms have a hole. Most near ones were picked for a bond to an added atom or for the largest change of their potential in our DFT code, so they aren't typical. Each charge has the spin that a search for lower electronic states found in our DFT code, and keeps it with the hole. Of the charges that stayed at the defect, those given are up to three that HSE06 has lowest as the Fermi level crosses the gap of orthorhombic HfO₂, with the one at its top, and the neutral one of a bare O vacancy. None under −4 was tried, and those over +4 only for some impurities and added protons. The defect's own images are removed by that model too, with static permittivities, and its cell is lined up with the clean stack at the far atoms. Each binding energy is calculated as a difference from the same line in a gas, and put on an absolute scale by the measured O 1s at 539.9 eV in H₂O (as given in Huang, J. Chem. Theory Comput., 20, 7990, 2024). A shift uses no measured value. The valence edge of orthorhombic HfO₂ is its bulk's, at the layer's middle in the clean stack, in each functional's own bands, and a crystal's includes spin–orbit coupling. Its distance from this cell's last filled level is our DFT code's, with r²SCAN's for PBEsol. A measurement from the Fermi level is higher by that level's height over the edge. Against measurements, this study's HSE06 values (r²SCAN's at metals) were off on average by 0.32 eV (28.4%) in 55 shifts of atoms at interfaces or defects (with the right sign in 50 of the 51 of 0.3 eV or more), 0.33 eV (12.1%) in 16 shifts between layers (with the right sign in 16 of the 16 of 0.3 eV or more) and 0.42 eV (42% of a typical shift of 1 eV) in 38 lines counted from another element's or from a metal's Fermi level. Our marks are 25% with nine right signs in ten for each of the first two groups, and 0.5 eV for the third. By those, the first misses. Without GeO₂'s values, whose miss led us to change Ge's PAW file, the first group was 0.29 eV (26.6%) off, and the first misses. 49 more measured values have no calculated one. A measured peak's assignment to a bonding is itself often inferred, and some were measured on another shell, as Ga's and Ge's 3d. Of the shifts in the first two groups, O's 12 were 0.50 eV (32.1%) off. As a test of the frozen core, HSE06's shifts between gas molecules were set against all-electron ΔSCF in PySCF: O 1s was, on average over 15 shifts, 0.02 eV (1%) off. Each value is one atom's, in one small model, and atoms of one bonding differ by a few tenths of an eV in a glass. The core is frozen but for the hole."], "members": [{"member": "interstitial O, 0.6 Å into the amorphous SiO₂ from interface 1: O241, 2.9 Å from the defect's centre, with bonds to two Hf and one Si", "HSE06": -0.56, "r²SCAN": -0.54, "PBEsol": -0.49}, {"member": "interstitial O, 2.3 Å into the amorphous SiO₂ from interface 2: O140, 0.0 Å from the defect's centre, with bonds to two Si", "note": "With the defect in charge −2, the added atom has displaced one of the stack's own, which leaves O224 or O140 as the interstitial, and the place and centre given are O140's; O140 lies 1.9 Å from its own site in the clean stack.", "HSE06": -3.21, "r²SCAN": -3.2, "PBEsol": -3.08}], "agreement": {"margin": 0.1, "all methods": {"on_each_member's_sign": {"agree": 2, "disagree": 0}, "on_each_pair's_order": {"agree": 1, "disagree": 0}}, "r²SCAN against HSE06": {"on_each_member's_sign": {"agree": 2, "disagree": 0}, "on_each_pair's_order": {"agree": 1, "disagree": 0}, "mean_difference": 0.015, "mean_absolute_difference_as_percent_of_the_mean_size": 0.8, "mean_absolute_difference_in_changes_between_members_as_percent_of_their_mean_size": 0.4}, "PBEsol against HSE06": {"on_each_member's_sign": {"agree": 2, "disagree": 0}, "on_each_pair's_order": {"agree": 1, "disagree": 0}, "mean_difference": 0.1, "mean_absolute_difference_as_percent_of_the_mean_size": 5.3, "mean_absolute_difference_in_changes_between_members_as_percent_of_their_mean_size": 2.3}}}, {"quantity": "the added atom's O 1s binding energy from the valence edge of orthorhombic HfO₂, in eV, with the defect in charge −2", "methods_and_checks": ["XPS binding energies by ΔSCF in VASP 6.6.1, with plane waves to 420 eV and PAW potentials, in the screened hybrid HSE06, the meta-GGA r²SCAN and the GGA PBEsol, each self-consistent. A binding energy is the total energy with one core electron taken from one atom, less the ground state's, with the atoms held. The valence electrons relax about the hole. The hole is spherical and has no spin, and the other core electrons are frozen, so there are no multiplets, spin–orbit splittings, satellites or widths. The structures were relaxed beforehand in our DFT code's HSE06. The runs have the one k-point (¼, ¼, ¼). The electron leaves the cell, and the hole's periodic images are removed by this study's own solution of Komsa and Pasquarello's model, with the layers' calculated optical permittivities. That leaves a lone hole at its nearest interface, with the thick layer on each side going on for ever, and with any layer of under 8.5 Å between them as it is. No layer has free carriers. The defect has the lowest form that a search found near its site, from starts that were built by rule or proposed by learned potentials. It's named as it was built, and its bonds show what it became. Only a few of the added and near atoms have a hole. Most near ones were picked for a bond to an added atom or for the largest change of their potential in our DFT code, so they aren't typical. Each charge has the spin that a search for lower electronic states found in our DFT code, and keeps it with the hole. Of the charges that stayed at the defect, those given are up to three that HSE06 has lowest as the Fermi level crosses the gap of orthorhombic HfO₂, with the one at its top, and the neutral one of a bare O vacancy. None under −4 was tried, and those over +4 only for some impurities and added protons. The defect's own images are removed by that model too, with static permittivities, and its cell is lined up with the clean stack at the far atoms. Each binding energy is calculated as a difference from the same line in a gas, and put on an absolute scale by the measured O 1s at 539.9 eV in H₂O (as given in Huang, J. Chem. Theory Comput., 20, 7990, 2024). A shift uses no measured value. The valence edge of orthorhombic HfO₂ is its bulk's, at the layer's middle in the clean stack, in each functional's own bands, and a crystal's includes spin–orbit coupling. Its distance from this cell's last filled level is our DFT code's, with r²SCAN's for PBEsol. A measurement from the Fermi level is higher by that level's height over the edge. Against measurements, this study's HSE06 values (r²SCAN's at metals) were off on average by 0.32 eV (28.4%) in 55 shifts of atoms at interfaces or defects (with the right sign in 50 of the 51 of 0.3 eV or more), 0.33 eV (12.1%) in 16 shifts between layers (with the right sign in 16 of the 16 of 0.3 eV or more) and 0.42 eV (42% of a typical shift of 1 eV) in 38 lines counted from another element's or from a metal's Fermi level. Our marks are 25% with nine right signs in ten for each of the first two groups, and 0.5 eV for the third. By those, the first misses. Without GeO₂'s values, whose miss led us to change Ge's PAW file, the first group was 0.29 eV (26.6%) off, and the first misses. 49 more measured values have no calculated one. A measured peak's assignment to a bonding is itself often inferred, and some were measured on another shell, as Ga's and Ge's 3d. Of the shifts in the first two groups, O's 12 were 0.50 eV (32.1%) off. As a test of the frozen core, HSE06's shifts between gas molecules were set against all-electron ΔSCF in PySCF: O 1s was, on average over 15 shifts, 0.02 eV (1%) off. Each value is one atom's, in one small model, and atoms of one bonding differ by a few tenths of an eV in a glass. The core is frozen but for the hole."], "members": [{"member": "interstitial O, 0.6 Å into the amorphous SiO₂ from interface 1: O262, added, with bonds to one Hf and one Si", "HSE06": 526.25, "r²SCAN": 527.05, "PBEsol": 527.5}, {"member": "interstitial O, 2.3 Å into the amorphous SiO₂ from interface 2: O262, added, and now on one of the stack's own sites, with bonds to two Si", "note": "With the defect in charge −2, the added atom has displaced one of the stack's own, which leaves O224 or O140 as the interstitial, and the place and centre given are O140's; O140 lies 1.9 Å from its own site in the clean stack.", "HSE06": 527.35, "r²SCAN": 528.18, "PBEsol": 528.59}], "agreement": {"margin": 0.1, "all methods": {"on_each_member's_sign": {"agree": 2, "disagree": 0}, "on_each_pair's_order": {"agree": 1, "disagree": 0}}, "r²SCAN against HSE06": {"on_each_member's_sign": {"agree": 2, "disagree": 0}, "on_each_pair's_order": {"agree": 1, "disagree": 0}, "mean_difference": 0.815, "mean_absolute_difference_as_percent_of_the_mean_size": 0.2, "mean_absolute_difference_in_changes_between_members_as_percent_of_their_mean_size": 2.7}, "PBEsol against HSE06": {"on_each_member's_sign": {"agree": 2, "disagree": 0}, "on_each_pair's_order": {"agree": 1, "disagree": 0}, "mean_difference": 1.25, "mean_absolute_difference_as_percent_of_the_mean_size": 0.2, "mean_absolute_difference_in_changes_between_members_as_percent_of_their_mean_size": 0.9}}}, {"quantity": "the change that the defect makes in an atom's Si 2p binding energy, in eV, with the defect in charge −2", "methods_and_checks": ["XPS binding energies by ΔSCF in VASP 6.6.1, with plane waves to 420 eV and PAW potentials, in the screened hybrid HSE06, the meta-GGA r²SCAN and the GGA PBEsol, each self-consistent. A binding energy is the total energy with one core electron taken from one atom, less the ground state's, with the atoms held. The valence electrons relax about the hole. The hole is spherical and has no spin, and the other core electrons are frozen, so there are no multiplets, spin–orbit splittings, satellites or widths. The structures were relaxed beforehand in our DFT code's HSE06. The runs have the one k-point (¼, ¼, ¼). The electron leaves the cell, and the hole's periodic images are removed by this study's own solution of Komsa and Pasquarello's model, with the layers' calculated optical permittivities. That leaves a lone hole at its nearest interface, with the thick layer on each side going on for ever, and with any layer of under 8.5 Å between them as it is. No layer has free carriers. The defect has the lowest form that a search found near its site, from starts that were built by rule or proposed by learned potentials. It's named as it was built, and its bonds show what it became. Only a few of the added and near atoms have a hole. Most near ones were picked for a bond to an added atom or for the largest change of their potential in our DFT code, so they aren't typical. Each charge has the spin that a search for lower electronic states found in our DFT code, and keeps it with the hole. Of the charges that stayed at the defect, those given are up to three that HSE06 has lowest as the Fermi level crosses the gap of orthorhombic HfO₂, with the one at its top, and the neutral one of a bare O vacancy. None under −4 was tried, and those over +4 only for some impurities and added protons. The defect's own images are removed by that model too, with static permittivities, and its cell is lined up with the clean stack at the far atoms. Each binding energy is calculated as a difference from the same line in a gas, and put on an absolute scale by the measured Si 2p at 107.3 eV in SiH₄ (as given in Ozaki, arXiv:1607.05544, 2016). A shift uses no measured value. The valence edge of orthorhombic HfO₂ is its bulk's, at the layer's middle in the clean stack, in each functional's own bands, and a crystal's includes spin–orbit coupling. Its distance from this cell's last filled level is our DFT code's, with r²SCAN's for PBEsol. A measurement from the Fermi level is higher by that level's height over the edge. Against measurements, this study's HSE06 values (r²SCAN's at metals) were off on average by 0.32 eV (28.4%) in 55 shifts of atoms at interfaces or defects (with the right sign in 50 of the 51 of 0.3 eV or more), 0.33 eV (12.1%) in 16 shifts between layers (with the right sign in 16 of the 16 of 0.3 eV or more) and 0.42 eV (42% of a typical shift of 1 eV) in 38 lines counted from another element's or from a metal's Fermi level. Our marks are 25% with nine right signs in ten for each of the first two groups, and 0.5 eV for the third. By those, the first misses. Without GeO₂'s values, whose miss led us to change Ge's PAW file, the first group was 0.29 eV (26.6%) off, and the first misses. 49 more measured values have no calculated one. A measured peak's assignment to a bonding is itself often inferred, and some were measured on another shell, as Ga's and Ge's 3d. Of the shifts in the first two groups, Si's 36 were 0.20 eV (10.8%) off. As a test of the frozen core, HSE06's shifts between gas molecules were set against all-electron ΔSCF in PySCF: Si 2p was, on average over 5 shifts, 0.26 eV (12%) too large. Each value is one atom's, in one small model, and atoms of one bonding differ by a few tenths of an eV in a glass. The core is frozen but for the hole."], "members": [{"member": "interstitial O, 0.6 Å into the amorphous SiO₂ from interface 1: Si169, bonded to the added O, with bonds to four O", "HSE06": -1.69, "r²SCAN": -1.64, "PBEsol": -1.54}, {"member": "interstitial O, 2.3 Å into the amorphous SiO₂ from interface 2: Si184, bonded to the added O, with bonds to five O", "note": "With the defect in charge −2, the added atom has displaced one of the stack's own, which leaves O224 or O140 as the interstitial, and the place and centre given are O140's; O140 lies 1.9 Å from its own site in the clean stack.", "HSE06": -1.74, "r²SCAN": -1.7, "PBEsol": -1.66}], "agreement": {"margin": 0.1, "all methods": {"on_each_member's_sign": {"agree": 2, "disagree": 0}, "on_each_pair's_order": {"agree": 0, "disagree": 0, "too_close_to_tell": 1}}, "r²SCAN against HSE06": {"on_each_member's_sign": {"agree": 2, "disagree": 0}, "on_each_pair's_order": {"agree": 0, "disagree": 0, "too_close_to_tell": 1}, "mean_difference": 0.045, "mean_absolute_difference_as_percent_of_the_mean_size": 2.6, "mean_absolute_difference_in_changes_between_members_as_percent_of_their_mean_size": null}, "PBEsol against HSE06": {"on_each_member's_sign": {"agree": 2, "disagree": 0}, "on_each_pair's_order": {"agree": 0, "disagree": 0, "too_close_to_tell": 1}, "mean_difference": 0.115, "mean_absolute_difference_as_percent_of_the_mean_size": 6.7, "mean_absolute_difference_in_changes_between_members_as_percent_of_their_mean_size": null}}}, {"quantity": "the change that the defect makes in an atom's O 1s binding energy, in eV, with the defect in charge 0", "methods_and_checks": ["XPS binding energies by ΔSCF in VASP 6.6.1, with plane waves to 420 eV and PAW potentials, in the screened hybrid HSE06, the meta-GGA r²SCAN and the GGA PBEsol, each self-consistent. A binding energy is the total energy with one core electron taken from one atom, less the ground state's, with the atoms held. The valence electrons relax about the hole. The hole is spherical and has no spin, and the other core electrons are frozen, so there are no multiplets, spin–orbit splittings, satellites or widths. The structures were relaxed beforehand in our DFT code's HSE06. The runs have the one k-point (¼, ¼, ¼). The electron leaves the cell, and the hole's periodic images are removed by this study's own solution of Komsa and Pasquarello's model, with the layers' calculated optical permittivities. That leaves a lone hole at its nearest interface, with the thick layer on each side going on for ever, and with any layer of under 8.5 Å between them as it is. No layer has free carriers. The defect has the lowest form that a search found near its site, from starts that were built by rule or proposed by learned potentials. It's named as it was built, and its bonds show what it became. Only a few of the added and near atoms have a hole. Most near ones were picked for a bond to an added atom or for the largest change of their potential in our DFT code, so they aren't typical. Each charge has the spin that a search for lower electronic states found in our DFT code, and keeps it with the hole. Of the charges that stayed at the defect, those given are up to three that HSE06 has lowest as the Fermi level crosses the gap of orthorhombic HfO₂, with the one at its top, and the neutral one of a bare O vacancy. None under −4 was tried, and those over +4 only for some impurities and added protons. The defect's own images are removed by that model too, with static permittivities, and its cell is lined up with the clean stack at the far atoms. Each binding energy is calculated as a difference from the same line in a gas, and put on an absolute scale by the measured O 1s at 539.9 eV in H₂O (as given in Huang, J. Chem. Theory Comput., 20, 7990, 2024). A shift uses no measured value. The valence edge of orthorhombic HfO₂ is its bulk's, at the layer's middle in the clean stack, in each functional's own bands, and a crystal's includes spin–orbit coupling. Its distance from this cell's last filled level is our DFT code's, with r²SCAN's for PBEsol. A measurement from the Fermi level is higher by that level's height over the edge. Against measurements, this study's HSE06 values (r²SCAN's at metals) were off on average by 0.32 eV (28.4%) in 55 shifts of atoms at interfaces or defects (with the right sign in 50 of the 51 of 0.3 eV or more), 0.33 eV (12.1%) in 16 shifts between layers (with the right sign in 16 of the 16 of 0.3 eV or more) and 0.42 eV (42% of a typical shift of 1 eV) in 38 lines counted from another element's or from a metal's Fermi level. Our marks are 25% with nine right signs in ten for each of the first two groups, and 0.5 eV for the third. By those, the first misses. Without GeO₂'s values, whose miss led us to change Ge's PAW file, the first group was 0.29 eV (26.6%) off, and the first misses. 49 more measured values have no calculated one. A measured peak's assignment to a bonding is itself often inferred, and some were measured on another shell, as Ga's and Ge's 3d. Of the shifts in the first two groups, O's 12 were 0.50 eV (32.1%) off. As a test of the frozen core, HSE06's shifts between gas molecules were set against all-electron ΔSCF in PySCF: O 1s was, on average over 15 shifts, 0.02 eV (1%) off. Each value is one atom's, in one small model, and atoms of one bonding differ by a few tenths of an eV in a glass. The core is frozen but for the hole."], "members": [{"member": "interstitial O, 1.3 Å into the amorphous SiO₂ from interface 1: O241, bonded to the added O, with bonds to two Hf and one O", "HSE06": 1.55, "r²SCAN": 1.48, "PBEsol": 1.5}, {"member": "interstitial O, 4.8 Å into the amorphous SiO₂ from interface 1: O140, 6.3 Å from the defect's centre, with bonds to two Si", "note": "With the defect in charge 0, the added atom has displaced one of the stack's own, which leaves O224 or O140 as the interstitial, and the place and centre given are O224's.", "HSE06": 0.01, "r²SCAN": 0.01, "PBEsol": 0.01}], "agreement": {"margin": 0.1, "all methods": {"on_each_member's_sign": {"agree": 1, "disagree": 0, "too_close_to_tell": 1}, "on_each_pair's_order": {"agree": 1, "disagree": 0}}, "r²SCAN against HSE06": {"on_each_member's_sign": {"agree": 1, "disagree": 0, "too_close_to_tell": 1}, "on_each_pair's_order": {"agree": 1, "disagree": 0}, "mean_difference": -0.035, "mean_absolute_difference_as_percent_of_the_mean_size": 4.5, "mean_absolute_difference_in_changes_between_members_as_percent_of_their_mean_size": 4.5}, "PBEsol against HSE06": {"on_each_member's_sign": {"agree": 1, "disagree": 0, "too_close_to_tell": 1}, "on_each_pair's_order": {"agree": 1, "disagree": 0}, "mean_difference": -0.025, "mean_absolute_difference_as_percent_of_the_mean_size": 3.2, "mean_absolute_difference_in_changes_between_members_as_percent_of_their_mean_size": 3.2}}}, {"quantity": "the added atom's O 1s binding energy from the valence edge of orthorhombic HfO₂, in eV, with the defect in charge 0", "methods_and_checks": ["XPS binding energies by ΔSCF in VASP 6.6.1, with plane waves to 420 eV and PAW potentials, in the screened hybrid HSE06, the meta-GGA r²SCAN and the GGA PBEsol, each self-consistent. A binding energy is the total energy with one core electron taken from one atom, less the ground state's, with the atoms held. The valence electrons relax about the hole. The hole is spherical and has no spin, and the other core electrons are frozen, so there are no multiplets, spin–orbit splittings, satellites or widths. The structures were relaxed beforehand in our DFT code's HSE06. The runs have the one k-point (¼, ¼, ¼). The electron leaves the cell, and the hole's periodic images are removed by this study's own solution of Komsa and Pasquarello's model, with the layers' calculated optical permittivities. That leaves a lone hole at its nearest interface, with the thick layer on each side going on for ever, and with any layer of under 8.5 Å between them as it is. No layer has free carriers. The defect has the lowest form that a search found near its site, from starts that were built by rule or proposed by learned potentials. It's named as it was built, and its bonds show what it became. Only a few of the added and near atoms have a hole. Most near ones were picked for a bond to an added atom or for the largest change of their potential in our DFT code, so they aren't typical. Each charge has the spin that a search for lower electronic states found in our DFT code, and keeps it with the hole. Of the charges that stayed at the defect, those given are up to three that HSE06 has lowest as the Fermi level crosses the gap of orthorhombic HfO₂, with the one at its top, and the neutral one of a bare O vacancy. None under −4 was tried, and those over +4 only for some impurities and added protons. The defect's own images are removed by that model too, with static permittivities, and its cell is lined up with the clean stack at the far atoms. Each binding energy is calculated as a difference from the same line in a gas, and put on an absolute scale by the measured O 1s at 539.9 eV in H₂O (as given in Huang, J. Chem. Theory Comput., 20, 7990, 2024). A shift uses no measured value. The valence edge of orthorhombic HfO₂ is its bulk's, at the layer's middle in the clean stack, in each functional's own bands, and a crystal's includes spin–orbit coupling. Its distance from this cell's last filled level is our DFT code's, with r²SCAN's for PBEsol. A measurement from the Fermi level is higher by that level's height over the edge. Against measurements, this study's HSE06 values (r²SCAN's at metals) were off on average by 0.32 eV (28.4%) in 55 shifts of atoms at interfaces or defects (with the right sign in 50 of the 51 of 0.3 eV or more), 0.33 eV (12.1%) in 16 shifts between layers (with the right sign in 16 of the 16 of 0.3 eV or more) and 0.42 eV (42% of a typical shift of 1 eV) in 38 lines counted from another element's or from a metal's Fermi level. Our marks are 25% with nine right signs in ten for each of the first two groups, and 0.5 eV for the third. By those, the first misses. Without GeO₂'s values, whose miss led us to change Ge's PAW file, the first group was 0.29 eV (26.6%) off, and the first misses. 49 more measured values have no calculated one. A measured peak's assignment to a bonding is itself often inferred, and some were measured on another shell, as Ga's and Ge's 3d. Of the shifts in the first two groups, O's 12 were 0.50 eV (32.1%) off. As a test of the frozen core, HSE06's shifts between gas molecules were set against all-electron ΔSCF in PySCF: O 1s was, on average over 15 shifts, 0.02 eV (1%) off. Each value is one atom's, in one small model, and atoms of one bonding differ by a few tenths of an eV in a glass. The core is frozen but for the hole."], "members": [{"member": "interstitial O, 1.3 Å into the amorphous SiO₂ from interface 1: O262, added, with bonds to one O and one Si", "HSE06": 530.12, "r²SCAN": 530.75}, {"member": "interstitial O, 4.8 Å into the amorphous SiO₂ from interface 1: O262, added, and now on one of the stack's own sites, with bonds to two Si", "note": "With the defect in charge 0, the added atom has displaced one of the stack's own, which leaves O224 or O140 as the interstitial, and the place and centre given are O224's.", "HSE06": 529.35, "r²SCAN": 530.17, "PBEsol": 530.51}], "agreement": {"margin": 0.1, "all methods": {"on_each_member's_sign": {"agree": 2, "disagree": 0}, "on_each_pair's_order": {"agree": 1, "disagree": 0}}, "r²SCAN against HSE06": {"on_each_member's_sign": {"agree": 2, "disagree": 0}, "on_each_pair's_order": {"agree": 1, "disagree": 0}, "mean_difference": 0.725, "mean_absolute_difference_as_percent_of_the_mean_size": 0.1, "mean_absolute_difference_in_changes_between_members_as_percent_of_their_mean_size": 24.7}}}, {"quantity": "the change that the defect makes in an atom's Si 2p binding energy, in eV, with the defect in charge 0", "methods_and_checks": ["XPS binding energies by ΔSCF in VASP 6.6.1, with plane waves to 420 eV and PAW potentials, in the screened hybrid HSE06, the meta-GGA r²SCAN and the GGA PBEsol, each self-consistent. A binding energy is the total energy with one core electron taken from one atom, less the ground state's, with the atoms held. The valence electrons relax about the hole. The hole is spherical and has no spin, and the other core electrons are frozen, so there are no multiplets, spin–orbit splittings, satellites or widths. The structures were relaxed beforehand in our DFT code's HSE06. The runs have the one k-point (¼, ¼, ¼). The electron leaves the cell, and the hole's periodic images are removed by this study's own solution of Komsa and Pasquarello's model, with the layers' calculated optical permittivities. That leaves a lone hole at its nearest interface, with the thick layer on each side going on for ever, and with any layer of under 8.5 Å between them as it is. No layer has free carriers. The defect has the lowest form that a search found near its site, from starts that were built by rule or proposed by learned potentials. It's named as it was built, and its bonds show what it became. Only a few of the added and near atoms have a hole. Most near ones were picked for a bond to an added atom or for the largest change of their potential in our DFT code, so they aren't typical. Each charge has the spin that a search for lower electronic states found in our DFT code, and keeps it with the hole. Of the charges that stayed at the defect, those given are up to three that HSE06 has lowest as the Fermi level crosses the gap of orthorhombic HfO₂, with the one at its top, and the neutral one of a bare O vacancy. None under −4 was tried, and those over +4 only for some impurities and added protons. The defect's own images are removed by that model too, with static permittivities, and its cell is lined up with the clean stack at the far atoms. Each binding energy is calculated as a difference from the same line in a gas, and put on an absolute scale by the measured Si 2p at 107.3 eV in SiH₄ (as given in Ozaki, arXiv:1607.05544, 2016). A shift uses no measured value. The valence edge of orthorhombic HfO₂ is its bulk's, at the layer's middle in the clean stack, in each functional's own bands, and a crystal's includes spin–orbit coupling. Its distance from this cell's last filled level is our DFT code's, with r²SCAN's for PBEsol. A measurement from the Fermi level is higher by that level's height over the edge. Against measurements, this study's HSE06 values (r²SCAN's at metals) were off on average by 0.32 eV (28.4%) in 55 shifts of atoms at interfaces or defects (with the right sign in 50 of the 51 of 0.3 eV or more), 0.33 eV (12.1%) in 16 shifts between layers (with the right sign in 16 of the 16 of 0.3 eV or more) and 0.42 eV (42% of a typical shift of 1 eV) in 38 lines counted from another element's or from a metal's Fermi level. Our marks are 25% with nine right signs in ten for each of the first two groups, and 0.5 eV for the third. By those, the first misses. Without GeO₂'s values, whose miss led us to change Ge's PAW file, the first group was 0.29 eV (26.6%) off, and the first misses. 49 more measured values have no calculated one. A measured peak's assignment to a bonding is itself often inferred, and some were measured on another shell, as Ga's and Ge's 3d. Of the shifts in the first two groups, Si's 36 were 0.20 eV (10.8%) off. As a test of the frozen core, HSE06's shifts between gas molecules were set against all-electron ΔSCF in PySCF: Si 2p was, on average over 5 shifts, 0.26 eV (12%) too large. Each value is one atom's, in one small model, and atoms of one bonding differ by a few tenths of an eV in a glass. The core is frozen but for the hole."], "members": [{"member": "interstitial O, 1.3 Å into the amorphous SiO₂ from interface 1: Si169, 4.1 Å from the defect's centre, with bonds to four O", "HSE06": 0.02, "r²SCAN": 0.02, "PBEsol": 0.02}, {"member": "interstitial O, 4.8 Å into the amorphous SiO₂ from interface 1: Si184, 7.1 Å from the defect's centre, with bonds to four O", "note": "With the defect in charge 0, the added atom has displaced one of the stack's own, which leaves O224 or O140 as the interstitial, and the place and centre given are O224's.", "HSE06": 0.0, "r²SCAN": 0.0, "PBEsol": 0.0}], "agreement": {"margin": 0.1, "all methods": {"on_each_member's_sign": {"agree": 0, "disagree": 0, "too_close_to_tell": 2}, "on_each_pair's_order": {"agree": 0, "disagree": 0, "too_close_to_tell": 1}}, "r²SCAN against HSE06": {"on_each_member's_sign": {"agree": 0, "disagree": 0, "too_close_to_tell": 2}, "on_each_pair's_order": {"agree": 0, "disagree": 0, "too_close_to_tell": 1}, "mean_difference": 0.0, "mean_absolute_difference_as_percent_of_the_mean_size": null, "mean_absolute_difference_in_changes_between_members_as_percent_of_their_mean_size": null}, "PBEsol against HSE06": {"on_each_member's_sign": {"agree": 0, "disagree": 0, "too_close_to_tell": 2}, "on_each_pair's_order": {"agree": 0, "disagree": 0, "too_close_to_tell": 1}, "mean_difference": 0.0, "mean_absolute_difference_as_percent_of_the_mean_size": null, "mean_absolute_difference_in_changes_between_members_as_percent_of_their_mean_size": null}}}]}